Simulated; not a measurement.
{"formula": "Fe3Cu", "space_group": "Cmmm", "property": "electric field gradients and quadrupole couplings", "method": {"name": "r²SCAN", "program": "dft", "known_error": "In our tests on 74 crystals, none a known magnet or with a U, 83 quadrupole couplings lay typically 10% from the measured ones, but small ones can be far off, and in four salts with nearly degenerate d orbitals Fe's Mössbauer splittings were mostly 1.6 to 3 times too large."}, "notes": ["The gradients are for atoms at rest. Vzz is the tensor's principal value of largest size. A coupling is the size of eQVzz/h, for the isotope's tabulated quadrupole moment Q (Stone, IAEA, INDC(NDS)-0833, 2021). A site's number counts its element's sites in the structure's order.", "The gradients are those of the magnetic state, whose order, uneven filling of the orbitals or slight distortion can give a site a gradient or an asymmetry that the structure's symmetry forbids. Where it makes a site's atoms differ, the largest is given. An NQR line leaves out the hyperfine field of that order, which would split it.", "The remaining notes are on the crystal's structure and ground state.", "r²SCAN puts the magnetic metals Cr, Fe and Co too low in energy beside many of their compounds, so one that has been made can seem unstable, most of all where that element is among its competing phases.", "r²SCAN can give a metal moments that are too large, or that the real one lacks, and can choose the wrong order."], "caution": "Some of these results are doubtful; see the notes after them.", "structure": {"cell": {"a": 2.896, "b": 3.981, "c": 8.133}, "sites": [["Fe", "2a", 0, 0, 0], ["Fe", "4l", 0, 0.5, 0.2478], ["Cu", "2d", 0, 0, 0.5]], "relaxed_in": "r²SCAN", "starting_structure": "a calculated one from the Alexandria database"}, "values": {"sites": {"Fe1": {"Vzz_1e21_V_per_m2": 0.61, "asymmetry": 0.64}, "Fe2": {"Vzz_1e21_V_per_m2": 3.35, "asymmetry": 0.13}, "Cu": {"Vzz_1e21_V_per_m2": 1.8, "asymmetry": 0.19, "Vzz_axis": "along a", "isotope": "63Cu", "quadrupole_coupling_size_MHz": 9.57, "highest_NQR_line_MHz": 4.81}}}, "ground_state": {"method": "r²SCAN", "program": "dft", "energy_above_hull_meV_per_atom": 50, "magnetic_order": "ferromagnetic"}, "notes_on_the_results": {"notes": ["By Löwdin's projections, Cu's d orbitals hold 9.73 electrons, and dxy + dx²−y² − (dxz + dyz)/2 − dz² is −0.02, with z along the axis of Vzz. These counts move charge from anions to cations, so they compare only between sites with like neighbours, and to about 0.03 electron. A positive imbalance makes Vzz more positive, but uneven p orbitals, which aren't counted, often outweigh it.", "At Fe1 and Fe2, a coarser mesh of k-points may change the gradient by up to a quarter, or by 0.04 × 10²¹ V/m² where it is small.", "The remaining notes are on the crystal's structure and ground state.", "Learned potentials relaxed some other structures of this formula and put them higher, and DFT didn't calculate them, so one may still be lower."]}, "run_times": {"this_property": ["r²SCAN single point with electric field gradients, 2 runs (4 atoms, spin-polarised): 87 s (7,840 k-points) and 6.2 min (21,294 k-points) on 16 vCPUs (Intel Xeon).", "r²SCAN single point (4 atoms, 4,232 k-points, spin-polarised): 77 s on 16 vCPUs (Intel Xeon).", "Together these used 2.4 vCPU-hours."]}}